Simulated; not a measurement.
{"formula": "YCu6O8", "space_group": "Fm-3m", "property": "magnetic ordering temperature, exchange couplings and magnons", "method": {"name": "r²SCAN linear response, with a classical Monte Carlo", "program": "The DFT code and UppASD 6.0.2"}, "notes": ["These values belong to the calculated collinear order, which may well not be the real one, and another order would have others.", "The spins are turned slightly, with all the electrons free to relax, and the energy is mapped on E = −Σ J e·e over pairs of unit vectors, so a positive J favours parallel spins.", "The model leaves out anisotropy, which can hold a collinear order against a small gain.", "The Curie–Weiss temperature is much rougher than an ordering temperature, and can have the wrong sign where couplings compete.", "A coupling's neighbours are the number of such pairs that an atom of its first site has, on average.", "The remaining notes are on the crystal's structure and ground state.", "Without a U, r²SCAN can turn an insulating oxide or halide with moments into a metal.", "r²SCAN can give a metal moments that are too large, or that the real one lacks, and can choose the wrong order."], "caution": "Some of these results are doubtful; see the notes after them.", "values": {"curie_temperature_K": null, "mean_field_temperature_K": null, "curie_weiss_temperature_K": -144, "model_keeps_the_order": false, "magnon_bandwidth_meV": null, "mean_spins_with_what_they_induce_μB": {"Cu": 0.6}, "chief_couplings": [{"pair": "Cu–Cu", "distance_Å": 3.26, "neighbours": 4, "spins": "opposed", "J_meV": -6.38}, {"pair": "Cu–Cu", "distance_Å": 3.26, "neighbours": 2, "spins": "parallel", "J_meV": -1.65}, {"pair": "Cu–Cu", "distance_Å": 3.26, "neighbours": 2, "spins": "parallel", "J_meV": 0.73}, {"pair": "Cu–Cu", "distance_Å": 4.61, "neighbours": 4, "spins": "opposed", "J_meV": -0.65}, {"pair": "Cu–Cu", "distance_Å": 4.61, "neighbours": 2, "spins": "opposed", "J_meV": 0.53}, {"pair": "Cu–Cu", "distance_Å": 5.65, "neighbours": 16, "spins": "half opposed", "J_meV": {"from": -1.32, "to": -0.26}}, {"pair": "Cu–Cu", "distance_Å": 6.52, "neighbours": 12, "spins": "parallel", "J_meV": {"from": -0.99, "to": 1.32}}, {"pair": "Cu–Cu", "distance_Å": 7.29, "neighbours": 4, "spins": "opposed", "J_meV": -0.25}, {"pair": "Cu–Cu", "distance_Å": 7.29, "neighbours": 4, "spins": "parallel", "J_meV": -0.16}, {"pair": "Cu–Cu", "distance_Å": 7.29, "neighbours": 8, "spins": "half opposed", "J_meV": -0.09}, {"pair": "Cu–Cu", "distance_Å": 8.63, "neighbours": 32, "spins": "half opposed", "J_meV": {"from": -0.16, "to": 0.12}}, {"pair": "Cu–Cu", "distance_Å": 9.22, "neighbours": 2, "spins": "parallel", "J_meV": -0.32}, {"pair": "Cu–Cu", "distance_Å": 9.22, "neighbours": 2, "spins": "parallel", "J_meV": 0.32}, {"pair": "Cu–Cu", "distance_Å": 9.22, "neighbours": 2, "spins": "parallel", "J_meV": -0.09}]}, "structure": {"cell": {"a": 9.224}, "sites": [["Y", "4a", 0, 0, 0], ["Cu", "24d", 0, 0.25, 0.25], ["O", "32f", 0.1444, 0.1444, 0.1444]], "relaxed_in": "r²SCAN", "starting_structure": "a calculated one, made by putting other elements into a structure from the Materials Project or the Crystallography Open Database and relaxing it with the learned potential PET-OMat"}, "ground_state": {"method": "r²SCAN", "program": "dft", "energy_above_hull_meV_per_atom": 57, "magnetic_order": "ferrimagnetic"}, "notes_on_the_results": {"notes": ["An oxide or a halide without a gap is often a false metal, whose couplings can be far from the real crystal's.", "In this calculation it is a metal. The moment on O (0.19 μB) counts as induced, and not as a spin. Induced moments are by Hirshfeld's partitioning.", "All of one atom's couplings add up to: Cu +34.3 meV. In such a sum each counts as positive where it favours this order. The model fades them out between 12 and 24 Å, and each sum is of the faded ones, though the chief couplings are given whole. Pairs that the crystal's symmetry relates have different couplings in this order, which no Heisenberg model on a rigid lattice would give. One cause may be that the order strains the cell, so that the pairs' lengths differ from those listed by up to 0.03 Å. The couplings are therefore averaged for all but the magnons, and then add up to: Cu +4.89 meV. In the model, parallel spins lie 22 meV per spin above this order, with the structure held.", "Cooled in UppASD, the model ends in a spiral or canted state, 11 meV per spin below this order. That gain is 81.4% of the cooled state's energy. In that state the Cu–Cu pairs at 3.26 Å that are parallel in this order have a mean cosine of −0.50, and the Cu–Cu pairs at 5.65 Å that are parallel in this order have a mean cosine of −0.50.", "In a classical Monte Carlo (UppASD) the cooled state orders at 80 K, against 102 K in mean field. Since that state isn't the collinear order that was calculated, neither of its temperatures is given as a value. Couplings from small turns may not hold so far from the calculated order, so they suggest only that turning some spins would lower it. Moments this small change their size as they turn, which the model leaves out, so the temperatures may be wrong by a factor of two or more. In a ferrimagnet the Curie–Weiss temperature describes only the susceptibility far above the transition, and says little about the transition itself.", "The response is on a k-mesh of 448 points, with a smearing of 0.1 eV.", "A metal's distant couplings converge slowly. In our test on 142 metals of up to 16 atoms, by the force theorem, a k-mesh 1.5 times as fine, with the couplings faded out by 36 Å, changed the mean-field temperature by a median 1%. It changed those stiffnesses and magnon speeds that we would give as values by a median 3%, and one in ten by over 14%, and it reversed the order's stability against small turns in 9 of the metals.", "The remaining notes are on the crystal's structure and ground state.", "In its magnetic order, a distortion strains the crystal by up to 0.5% and shifts atoms by up to 0.02 Å, which is averaged out in the structure that is given."]}, "run_times": {"this_property": ["r²SCAN single point (15 atoms, 4×4×4 k-mesh, spin-polarised, light settings): 11 s on 4 vCPUs (AMD EPYC).", "r²SCAN single point with exchange couplings (15 atoms, 448 k-points, spin-polarised): 6.2 min on 8 vCPUs (Intel Xeon).", "UppASD, classical Heisenberg Monte Carlo temperature scan with the model's ground state and spin waves (6 spins and 5,286 couplings per cell, supercells of some thousands of spins): 7.5 min on 4 vCPUs (Intel Xeon).", "Together these used 80 vCPU-minutes."]}}